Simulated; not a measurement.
{"formula": "La3CuZn2", "space_group": "P4/mmm", "property": "relaxed structure and formation energy", "method": {"name": "r²SCAN", "program": "dft", "known_error": "On alloys and other crystals with few anions or none in our tests, it missed measured formation enthalpies by 0.05 eV per atom and volumes by 1.5% on average. Its competing phases and elements may have used any of our builds. Put on one zero, their energies agreed within 0.13 meV per atom in nine of ten, but about one magnetic run in fifty ended in another state."}, "notes": ["A learned potential took the relaxation's first steps, and DFT finished it. No distortion of lower symmetry was looked for, except any that an order of spins or orbitals brings, so the crystal may be unstable against one.", "The hull is built from a list of measured and predicted phases of these elements, in the same method. Most of those were relaxed by a learned potential and then loosely by DFT, which in a few left the potential's cell as it was.", "In our tests the cohesive energies of 22 transition metals missed by 0.4 eV per atom on average, and a compound carries its elements' errors in proportion.", "The states at the Fermi level are averaged over about 0.1 eV.", "A label such as La1 counts that element's sites, in the structure's order.", "The formation energy is relative to double hcp La, fcc Cu and hcp Zn.", "Our list of phases has no other structure of this formula, so none was compared."], "structure": {"cell": {"a": 3.729, "c": 11.1}, "sites": [["La", "1a", 0, 0, 0], ["La", "2g", 0, 0, 0.3403], ["Cu", "1d", 0.5, 0.5, 0.5], ["Zn", "2h", 0.5, 0.5, 0.1675]], "relaxed_in": "r²SCAN", "before_relaxation": {"source": "a calculated one from the Alexandria database", "space_group": "P4/mmm", "cell": {"a": 3.752, "c": 11.076}, "sites": [["La", "1a", 0, 0, 0], ["La", "2g", 0, 0, 0.3389], ["Cu", "1d", 0.5, 0.5, 0.5], ["Zn", "2h", 0.5, 0.5, 0.1661]]}}, "values": {"formation_energy_eV_per_atom": -0.252, "energy_above_hull_meV_per_atom": 21, "cohesive_energy_eV_per_atom": 3.36, "band_gap_eV": 0.0, "states_at_fermi_level_per_eV_per_atom": 0.96, "unenhanced_sommerfeld_coefficient_mJ_per_K2_per_mol_of_atoms": 2.26, "density_g_per_cm3": 6.57, "volume_Å3_per_atom": 25.73, "magnetic_order": "none", "dimensions_of_bonding": 3, "is_polar": false, "nearest_neighbours_Å": {"La–Cu": 3.18, "La–Zn": 3.23}, "neighbours": {"La1": "8 Zn at 3.23 Å and 6 La (4 at 3.73 and 2 at 3.78 Å)", "La2": "4 Cu at 3.18 Å, 4 Zn at 3.26 Å and 6 La (1 at 3.55, 4 at 3.73 and 1 at 3.78 Å)", "Cu": "8 La at 3.18 Å [cube]", "Zn": "8 La (4 at 3.23 and 4 at 3.26 Å)"}, "shortest_distances_of_other_pairs_Å": {"Cu–Zn": 3.69, "Zn–Zn": 3.72, "Cu–Cu": 3.73}, "lowest_mixture_of_other_formulas": [{"formula": "LaZn", "space_group": "Pm-3m", "share_of_atoms": 0.5, "formation_energy_eV_per_atom": -0.329, "structure_is_from": "the Materials Project"}, {"formula": "LaCu2", "space_group": "P6/mmm", "share_of_atoms": 0.25, "formation_energy_eV_per_atom": -0.195, "structure_is_from": "the Materials Project"}, {"formula": "La2Zn", "space_group": "I4/mmm", "share_of_atoms": 0.25, "formation_energy_eV_per_atom": -0.242, "structure_is_by_analogy": true}], "energy_above_that_mixture_meV_per_atom": 21}, "notes_on_the_results": {"notes": ["The relaxed crystal is itself among the listed phases, one from Alexandria.", "No lower state came from starting with parallel or opposed spins."]}, "run_times": {"relaxation_and_ground_state": ["The learned potential PET-MAD, first guess at the structure, which DFT may not use (6 atoms): 15 s on 4 vCPUs (AMD EPYC).", "r²SCAN single point, 16 runs: from 8 s (6 atoms, 288 k-points, light settings) to 49 s (12 atoms, 144 k-points, spin-polarised, light settings) on 4 vCPUs (AMD EPYC), summing to 6.1 min.", "r²SCAN single point (12 atoms, 144 k-points, spin-polarised, light settings): 25 s on 16 vCPUs (AMD EPYC).", "r²SCAN relaxation (6 atoms, 256 k-points, 5 steps): 25 s on 4 vCPUs (AMD EPYC).", "r²SCAN single point with band energies (6 atoms, 288 k-points, bands at 149 k-points): 13 s on 4 vCPUs (AMD EPYC).", "Together these used 35 vCPU-minutes."]}}